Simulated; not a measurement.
{"formula": "Ca2MgNpO6", "space_group": "P2_1/c", "property": "Mössbauer parameters", "of": {"nucleus": "237Np"}, "method": {"name": "r²SCAN", "program": "dft", "known_error": "In our tests its isomer shifts missed 6 measured ones by 6 mm/s on average, of a range of 92."}, "notes": ["The parameters are for atoms at rest. They are calculated with harder PAW data than usual. Velocities are for the γ ray of 59.54 keV. They are calculated without the U, on the structure and in the magnetic order that r²SCAN+U gave. The coupling is eQVzz, for the ground level's tabulated quadrupole moment Q of +3886 mb (Stone, IAEA, INDC(NDS)-0833, 2021).", "The isomer shift is against NpAl₂, from the density at the nucleus by a straight line that is fitted to the measured shifts of 6 sites. So few sites, of which only one is in a metal, make the known error itself unsure. The one of Np(VI) was missed by 16 mm/s when it was left out of the fit. We haven't compared this nucleus's calculated couplings with measured ones.", "Spin–orbit coupling is left out, which can move the gradients at and beside Np. In our tests it moved some heavy elements' by next to nothing, and Bi's in Bi₂Se₃ by over half.", "The gradients are those of the magnetic state, whose order, uneven filling of the orbitals or slight distortion can give a site a gradient or an asymmetry that the structure's symmetry forbids.", "The remaining notes are on the crystal's structure and ground state.", "The ground state's moments on neptunium are the spins alone, without the orbital moments that spin–orbit coupling brings. The real moments on neptunium, and their order, may be quite different, or they may vanish.", "With spin–orbit coupling a gap in r²SCAN+U is usually too narrow, so it needn't be nearer the real one than the gap without.", "r²SCAN+U can choose the wrong magnetic order, or give one to a crystal that really has none."], "caution": "The crystal's structure or ground state is in some doubt; see the notes after the results.", "values": {"sites": {"Np": {"isomer_shift_mm_per_s": -64, "quadrupole_coupling_mm_per_s": null}}}, "structure": {"cell": {"a": 5.551, "b": 5.73, "c": 9.65, "beta": 124.46}, "sites": [["Ca", "4e", 0.2312, 0.0543, 0.747], ["Mg", "2a", 0, 0, 0], ["Np", "2d", 0.5, 0, 0.5], ["O", "4e", 0.1485, 0.1981, 0.4473], ["O", "4e", 0.2436, 0.7055, 0.4404], ["O", "4e", 0.36, 0.0409, 0.2527]], "relaxed_in": "r²SCAN+U (U = 1 eV on Np)", "starting_structure": "a calculated one from the Alexandria database"}, "ground_state": {"method": "r²SCAN+U", "program": "dft", "energy_above_hull_meV_per_atom": 12, "magnetic_order": "ferromagnetic", "kind_of_order_is_decided_in_this_method": false}, "notes_on_the_results": {"notes": ["At Np the calculation gives a quadrupole coupling eQVzz of +21.60 mm/s, from Vzz = +11.0 at 47° to its shortest bond (to O) and η = 0.18, with Vzz in 10²¹ V/m².", "No quadrupole coupling is given as a value, since the f shell may be partly filled, and this calculation can't be relied on for which of its orbitals are filled.", "No hyperfine field is given, since at Np it usually comes mostly from the 5f electrons' orbital moment, which needs spin–orbit coupling.", "The remaining notes are on the crystal's structure and ground state.", "The magnetic order is undecided, since the lowest states are too close to rank with confidence.", "The electrons with a U may settle in several states, and this is the lowest that a search found in this cell."]}, "run_times": {"this_property": ["r²SCAN single point (20 atoms, 36 k-points, spin-polarised): 52 s on 4 vCPUs (Intel Xeon).", "r²SCAN single point (20 atoms, 150 k-points, spin-polarised): 37 s on 16 vCPUs (Intel Xeon).", "r²SCAN single point with electric field gradients (20 atoms, 150 k-points, spin-polarised, 800 eV cutoff): 82 s on 16 vCPUs (Intel Xeon).", "Together these used 35 vCPU-minutes."]}}